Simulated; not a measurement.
{"step": "CH2NCH2CH2N* → CHNCH2CH2N* + H*", "face": "NiAl(110)", "about": "Part of a network of reactions for the thermal atomic layer deposition of NiAl on itself. The slab was cut from the crystal at rev-vdW-DF2's lattice (a = 2.881 Å), and is 6.2 Å thick, with its lowest 50% of atoms held and Al and Ni outermost. In rev-vdW-DF2 it had the lowest surface energy of 8 endings of 5 low-index faces that aren't polar, each in its smallest cell, at chemical potentials midway between those of the film's equilibria with its two neighbouring solids. In rev-vdW-DF2's tests of this slab with Cl, CO and an adatom, a finer k-mesh than the energies' moved an energy of adsorption by up to 0.02 eV (1.2%), a wider cell (where the site was the same) by 0.01 eV (1.1%), and more held layers by 0.04 eV (2.9%), where the percentages are of those energies' mean size.", "method": "Plane-wave PAW DFT in our DFT code. rev-vdW-DF2 made the structures and vibrations, from starts that learned potentials proposed, and r²SCAN+rVV10, optB88-vdW and RPBE are single points on those structures. optB88-vdW is close kin to rev-vdW-DF2, so their agreement shows little, and RPBE has no dispersion, so it binds large fragments too weakly. A star marks what is adsorbed. Each fragment is alone in its cell on a clean face, where a film that grows is crowded and rough. Energies are electronic, with no zero-point energy unless they say so. The slab is Al32Ni32, with its lowest 32 atoms held, in a cell of 0.94 nm² by 22.5 Å, with a dipole correction. Its k-mesh is 2×2 shifted for structures and 3×3 for energies, which are extrapolated from a Gaussian smearing of 0.2 eV. Each energy had a search for lower electronic states. rev-vdW-DF2's also tested for a magnet, and the other methods have spin only where it found one. Wavenumbers are with the slab held still, so by the reduced mass the stretch of a bond to one of its atoms is too low, by up to about half where that atom is much the lighter. Reactants and products are each at their lowest found, and apart, from runs that aren't among those timed here. Atoms count as bonded within 1.22 times the sum of their covalent radii plus 0.1 Å, and hollows of different stacking aren't told apart.", "search": "The learned potential PET-MAD began 18 scans and 40 guesses with the bonds half made, and refined the lowest, which it also tried at 24 other places. Another learned potential climbed from 32 copies of the lowest tops. DFT tried 4 of the lowest paths, and a lower one may exist. Moves between sites and conformers are taken to be faster than the step. One calculator jumped between all these structures, which is the likely cause of any warning on its trajectory's energy.", "known_errors": ["Against 15 barriers of small molecules on Ru, Rh, Ir and NiAl, derived from measurements (three are those of functionals that match molecular beams, one of them RPBE), the mean absolute error was 0.41 eV (46% of the mean size) in rev-vdW-DF2, 0.50 (55%) in r²SCAN+rVV10, 0.35 (39%) in optB88-vdW and 0.16 (18%) in RPBE. On average rev-vdW-DF2 put the 7 from the gas 0.56 eV (77%) too low, the 5 splittings on the surface 0.29 eV (31%) too low and the 3 recombinations 0.28 eV (22%) too high. In rev-vdW-DF2, 29 differences between them of over 0.2 eV (0.87 on average) were 58% off, and 86% had the right sign. So rev-vdW-DF2 missed our pass mark (0.2 eV and 25%, with differences under 50% off and 85% right in sign). RPBE met it. Trends between faces are barely tested. No measured case had a halogen, a precursor or a large ligand, or was on Mo or a silicide.", "A random 162 steps were searched again on PET-MAD alone, about three times as hard and from another seed. In rev-vdW-DF2 its top was over 0.1 eV lower (about 14% of a typical barrier) in 24, and that much higher in 11. Only 10 of the lower ones were converged saddles that lead to the products, and those were at most 0.5 eV lower.", "As a test of the program alone, VASP made r²SCAN+rVV10 single points on the same structures for 1099 steps of smaller fragments without spin. Its barriers differed from our DFT code's by a mean 0.004 eV (0.6% of their mean size), and by at most 0.03."], "outcome": "The top is a saddle that was converged on DFT's forces, with a negative curvature along its mode. DFT relaxations from its two sides gave the structures before and after it. Those could stop at 0.05 eV/Å, so either may be a shelf and no true minimum.", "top_above_the_reactants_eV": {"rev-vdW-DF2": 0.82, "r²SCAN+rVV10": 0.81, "optB88-vdW": 0.86, "RPBE": 0.82, "range": "0.05 eV, 6% of their mean size (0.05 eV without RPBE)"}, "reaction_energy_eV": {"rev-vdW-DF2": -0.02, "r²SCAN+rVV10": -0.14, "optB88-vdW": 0.05, "RPBE": 0.04, "range": "0.19 eV, of values near zero (0.19 eV without RPBE)", "signs": "differ"}, "rates": {"about": "By transition-state theory, at kT/h over the highest in free energy of the top and the two sides, with no tunnelling, diffusion or count of equivalent paths. Where two fragments meet, a constant is per site, and is to be multiplied by both coverages. The adsorbate's atoms vibrate harmonically on a rigid slab, with imaginary modes and those under 50 cm⁻¹ raised to that, which understates the entropy of what is loosely bound.", "°C": [200, 300, 400], "forward": {"rev-vdW-DF2_zero_point_change_to_the_top_eV": -0.15, "rev-vdW-DF2_prefactor_over_the_top_at_300_°C_per_s": "1.7e+13", "log10_rate_constant_per_s": {"rev-vdW-DF2": [6.0, 7.4, 8.3], "r²SCAN+rVV10": [6.1, 7.4, 8.4], "optB88-vdW": [5.6, 7.0, 8.0], "RPBE": [6.0, 7.3, 8.2], "range": [0.5, 0.4, 0.4], "range_without_RPBE": [0.5, 0.4, 0.4]}}, "backward": {"rev-vdW-DF2_zero_point_change_to_the_top_eV": -0.02, "rev-vdW-DF2_prefactor_over_the_top_at_300_°C_per_s": "1.4e+13", "log10_rate_constant_per_s": {"rev-vdW-DF2": [4.4, 6.0, 7.1], "r²SCAN+rVV10": [3.2, 5.0, 6.2], "optB88-vdW": [4.6, 6.2, 7.2], "RPBE": [4.9, 6.4, 7.4], "range": [1.7, 1.4, 1.2], "range_without_RPBE": [1.4, 1.2, 1.0]}}}, "in_rev-vdW-DF2": {"apart": {"CH2NCH2CH2N*": "C to 1 Al; N to 1 Al and 1 Ni; N to 2 Al and 1 Ni", "CHNCH2CH2N*": "C to 1 Al and 1 Ni; N to 1 Al and 1 Ni; N to 2 Al and 1 Ni", "H*": "H to 1 Al and 2 Ni"}, "along_the_path": {"before": {"eV_against_the_top_on_the_structures_mesh": -0.58, "parting_C1–H2_Å": 1.1, "bonded": "C to 1 Ni; N to 1 Al and 1 Ni; N to 2 Al and 1 Ni"}, "top": {"eV_against_the_top_on_the_structures_mesh": 0.0, "parting_C1–H2_Å": 1.44, "bonded": "C to 1 Al and 1 Ni; H to 1 Ni; N to 1 Al; N to 2 Al and 1 Ni"}, "after": {"eV_against_the_top_on_the_structures_mesh": -0.55, "parting_C1–H2_Å": 2.28, "bonded": "C to 1 Al and 1 Ni; H to 1 Al and 2 Ni; N to 1 Al and 1 Ni; N to 2 Al and 1 Ni"}}, "at_the_top": {"bonds_to_the_slab_Å": {"C1–Al(s)": [2.05], "C1–Ni(s)": [2.11], "H2–Ni(s)": [1.58], "N4–Al(s)": [1.91], "N11–Al(s)": [1.85, 1.95], "N11–Ni(s)": [1.95]}, "own_bonds_Å": {"C1–N4": 1.38, "N4–C5": 1.46, "C5–C8": 1.54, "C8–N11": 1.46}, "bader_charge_e": -2.56, "bader_charges_e": {"C1": -0.23, "N4": -1.3, "C5": 0.33, "C8": 0.35, "N11": -1.65}, "work_function_eV": {"clean": 4.89, "with_it": 4.14}, "d_band_centre_of_the_bonded_atoms_when_clean_eV": -1.53, "largest_move_of_a_slab_atom_Å": 0.29, "wavenumbers_cm-1": "699i 99 178 213 248 289 341 371 394 502 565 656 751 821 915 998 1021 1048 1063 1163 1184 1220 1254 1298 1309 1415 1427 1660 2830 2894 2923 2925 2944", "structure_Å": "C1 0.00 0.00 1.63; H2 -1.08 0.91 1.39; H3 0.18 0.57 2.55; N4 -0.49 -1.29 1.76; C5 -1.49 -1.59 2.77; H6 -2.34 -0.89 2.66; H7 -1.09 -1.47 3.79; C8 -1.97 -3.04 2.53; H9 -1.26 -3.74 3.02; H10 -2.96 -3.19 2.99; N11 -1.98 -3.30 1.09; Al(s) 1.34 0.05 0.08; Ni(s) -1.26 0.27 -0.04; Al(s) -0.46 -2.43 0.23; Al(s) -2.10 -4.81 0.04; Ni(s) -3.14 -2.35 -0.14"}}, "run_times": ["a search for a fragment's poses with the learned potential PET-MAD (75 atoms): 576 s on 16 vCPUs (Intel Xeon).", "a search for a step's saddles with the learned potential PET-MAD (75 atoms): 1,256 s on 16 vCPUs (Intel Xeon).", "rev-vdW-DF2 search for a saddle and its ends in our DFT code, with the learned potential PET-MAD choosing the steps, 2 runs (75 atoms): 567 to 715 s each on 16 vCPUs (AMD EPYC, Intel Xeon).", "rev-vdW-DF2 relaxation of a slab in our DFT code (64 atoms): 23 s on 16 vCPUs (AMD EPYC).", "rev-vdW-DF2 single point on a slab in our DFT code, with a search for lower electronic states, 3 runs (64 to 75 atoms): 11 to 182 s each on 16 vCPUs (AMD EPYC).", "r²SCAN+rVV10 single point on a slab in our DFT code, with a search for lower electronic states, 2 runs (64 to 75 atoms): 71 to 79 s each on 16 vCPUs (AMD EPYC).", "optB88-vdW single point on a slab in our DFT code, with a search for lower electronic states, 2 runs (64 to 75 atoms): 18 to 26 s each on 16 vCPUs (AMD EPYC).", "RPBE single point on a slab in our DFT code, with a search for lower electronic states, 2 runs (64 to 75 atoms): 17 to 71 s each on 16 vCPUs (AMD EPYC, Intel Xeon).", "searches for saddles and their ends with a learned potential, and not DFT (75 atoms): 15 s on one shared H100.", "rev-vdW-DF2 force constants of an adsorbate by finite differences in our DFT code, 2 runs (75 atoms): 306 to 721 s each on 16 vCPUs (AMD EPYC, Intel Xeon)."]}